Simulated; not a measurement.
{"formula": "RbLi2MnCl6", "space_group": "P1", "property": "band gap", "method": {"name": "HSE06, without phonons or spin–orbit coupling", "program": "dft", "known_error": "In our tests on 44 magnetic insulators of 3d metals, HSE06 missed the measured gap, mostly an edge of absorption, by 0.7 eV on average, and was usually too wide."}, "notes": ["The least direct gap is taken within one spin.", "Coordinates of k are in the reciprocal axes of the conventional cell.", "The remaining notes are on the crystal's structure and ground state.", "r²SCAN+U+rVV10 can choose the wrong magnetic order, or give one to a crystal that really has none."], "caution": "The crystal's structure or ground state is in some doubt; see the notes after the results.", "structure": {"cell": {"a": 6.74, "b": 6.794, "c": 6.741, "alpha": 65.19, "beta": 64.68, "gamma": 61.41}, "sites": [["Rb", "1a", 0, 0, 0], ["Li", "1a", 0.2609, 1.1726, 0.3051], ["Li", "1a", 0.3801, 0.4081, 0.713], ["Mn", "1a", 0.7757, 0.7309, 0.7185], ["Cl", "1a", -0.0634, 1.0258, 0.5187], ["Cl", "1a", -0.0177, 0.5485, 0.9874], ["Cl", "1a", 0.1545, 0.4543, 0.4869], ["Cl", "1a", 0.4629, 0.0292, 0.9656], ["Cl", "1a", 0.5646, 0.4887, 0.9219], ["Cl", "1a", 0.5856, 0.8615, 0.4511]], "relaxed_in": "r²SCAN+U+rVV10 (U = 1.7 eV on Mn)", "starting_structure": "a calculated one from the Alexandria database"}, "values": {"band_gap_eV": 1.9, "gap_type": "indirect", "valence_top_at": "Γ", "conduction_bottom_at": "zone-boundary point k = (0.5, 0, 0.5)", "least_direct_gap_eV": 2.06, "least_direct_gap_at": "zone-boundary point k = (0.5, 0, 0.5)", "sizes_of_the_largest_moments_within_atomic_spheres_μB": {"Mn": 3.75}}, "ground_state": {"method": "r²SCAN+U+rVV10", "program": "dft", "energy_above_hull_meV_per_atom": 79, "band_gap_eV": 0.88, "magnetic_order": "ferromagnetic"}, "notes_on_the_results": {"notes": ["Both edges belong to the majority spin.", "The remaining notes are on the crystal's structure and ground state.", "The crystal's relaxation moved far from the starting structure."]}, "run_times": {"this_property": ["HSE06 single point with band energies (10 atoms, 3×3×3 k-mesh, bands at 9 k-points, spin-polarised): 36 s on 16 vCPUs (Intel Xeon)."]}}